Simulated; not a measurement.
{"formula": "SrAg2CoF8", "space_group": "P1", "property": "surface energy and band edges", "of": {"face": "(1 1 0)", "terminations": ["3 F, with F at 0.58 Å beneath it as cut", "3 F, with F at 0.60 Å beneath it as cut"]}, "method": {"name": "r²SCAN+U (U = 2.3 eV on Co) on a slab", "program": "dft"}, "notes": ["The cut breaks 8.0 Ag–F (2.21 to 2.44 Å) and 4.0 Sr–F (2.43 Å) bonds per nm², for the two new faces together.", "The slab's two sides differ, so its energy and stress are their means, and any pair of numbers is in the order of the terminations.", "In the slab's middle, the orbitals that have a U started from the crystal's own filling. Near its faces they went on from a thinner slab's, which had started from that too. The free atoms were slightly shaken. The outer ions' other fillings weren't searched, and one may lie lower.", "The slab is bare and stoichiometric. A learned potential (PET-OMat) chose its cut and starting positions, from which r²SCAN+U relaxed it, with its middle held.", "The remaining notes are on the crystal's structure and ground state.", "r²SCAN+U can choose the wrong magnetic order, or give one to a crystal that really has none.", "With a U, an order of the d orbitals can distort a crystal far more than it really does."], "caution": "Some of these results are doubtful; see the notes after them.", "values": {"mean_surface_energy_J_per_m2": null, "ionisation_energy_eV": null, "electron_affinity_eV": null}, "structure": {"cell": {"a": 5.409, "b": 5.443, "c": 6.482, "alpha": 110.43, "beta": 110.88, "gamma": 91.14}, "sites": [["Ag", "1a", 0, 0, 0], ["Ag", "1a", 0.2626, 0.7435, 0.5004], ["Sr", "1a", 0.5298, 0.4799, 0.0011], ["Co", "1a", 0.7592, 0.2446, 0.5005], ["F", "1a", 0.0933, 0.2242, 0.7144], ["F", "1a", 0.1961, 0.6767, 0.1563], ["F", "1a", 0.3221, 0.8098, 0.8432], ["F", "1a", 0.4332, 0.2735, 0.2784], ["F", "1a", 0.5972, 0.0835, 0.6664], ["F", "1a", 0.7229, 0.5708, 0.719], ["F", "1a", 0.7857, 0.9123, 0.2866], ["F", "1a", 0.9239, 0.4122, 0.3414]], "relaxed_in": "r²SCAN+U (U = 2.3 eV on Co)", "starting_structure": "a calculated one from the Alexandria database", "slab": {"atoms": 144, "thickness_A": 19.7, "surface_cell": {"a": 6.48, "b": 15.5, "gamma": 90.2}}}, "ground_state": {"method": "r²SCAN+U", "program": "dft", "energy_above_hull_meV_per_atom": 26, "magnetic_order": "antiferromagnetic", "kind_of_order_is_decided_in_this_method": false}, "notes_on_the_results": {"notes": ["The slab, or the cell that it's set against, may not have kept the crystal's state of spins and orbitals. So its figures are unreliable, and none is given as a value.", "The remaining notes are on the crystal's structure and ground state.", "The crystal's structure is within 0.1 Å of space group C2.", "The crystal's relaxation began in space group I-4 with 12 atoms in the primitive cell, and didn't keep that symmetry.", "The magnetic order is undecided, since the states that were compared may fill their orbitals differently.", "Against the structure on which the magnetic orders were first compared, the lowest one's relaxation strains the crystal by up to 5.5% and shifts atoms by up to 1.09 Å.", "The crystal has moments on Ag, which has no U, and in our tests on such compounds the gap in r²SCAN+U was typically a third of HSE06's."], "on_the_method": {"known_error": "None applies, since it gives no value."}}, "run_times": {"this_property": ["The learned potential PET-OMat, first guess at the structure, which DFT may not use (24 atoms): 5 s on 4 vCPUs (AMD EPYC).", "The learned potential PET-OMat, screening and relaxations of candidate slabs, 3 runs (at most 96 atoms): from 2.5 min (1 face) to 6.4 min (13 faces) on 16 vCPUs, summing to 12 min.", "r²SCAN+U single point, 21 runs (spin-polarised): from 46 s (24 atoms, 105 k-points) to 52 min (144 atoms, 10 k-points, cell with vacuum) on 16 vCPUs, summing to 4.2 h.", "r²SCAN+U single point, 4 runs (spin-polarised, cell with vacuum): from 16 min (120 atoms, 54 k-points) to 62 min (144 atoms, 36 k-points) on 32 vCPUs (Intel Xeon), summing to 2.4 h.", "r²SCAN+U relaxation in a fixed cell, 15 runs (spin-polarised): from 2.6 min (24 atoms, 110 k-points, 6 steps) to 38 min (144 atoms, 8 k-points, cell with vacuum, 9 steps) on 16 vCPUs (Intel Xeon), summing to 3.6 h.", "r²SCAN+U relaxation in a fixed cell, 2 runs (spin-polarised, cell with vacuum): 26 min (120 atoms, 24 k-points, 8 steps) and 68 min (144 atoms, 18 k-points, 17 steps) on 32 vCPUs (Intel Xeon).", "r²SCAN+U single point with band energies, 4 runs (spin-polarised): from 13 s (24 atoms, 24 k-points, bands at 1 k-point) to 24 min (144 atoms, 10 k-points, bands at 17 k-points, cell with vacuum) on 16 vCPUs (Intel Xeon), summing to 45 min.", "r²SCAN+U single point with band energies, 2 runs (bands at 17 k-points, spin-polarised, cell with vacuum): 21 min (120 atoms, 54 k-points) and 25 min (144 atoms, 36 k-points) on 32 vCPUs (Intel Xeon).", "HSE06 single point with band energies (24 atoms, 24 k-points, bands at 1 k-point, spin-polarised): 1.8 min on 16 vCPUs (Intel Xeon).", "HSE06 single point, with its SCF unconverged (48 atoms, 16 k-points, spin-polarised, cell with vacuum): 23 min on 16 vCPUs (Intel Xeon).", "HSE06 single point, with its SCF unconverged (72 atoms, 8 k-points, spin-polarised, cell with vacuum): 34 min on 32 vCPUs (Intel Xeon).", "HSE06 single point, unfinished (48 atoms, 16 k-points, spin-polarised, cell with vacuum): 20 h on 16 vCPUs (Intel Xeon).", "HSE06 single point, unfinished (72 atoms, 8 k-points, spin-polarised, cell with vacuum): 7.5 h on 32 vCPUs (Intel Xeon).", "r²SCAN+U single point, out of memory (144 atoms, 48 k-points, spin-polarised, cell with vacuum): 77 s on 32 vCPUs (Intel Xeon).", "Together these used 878 vCPU-hours.", "These runs were for 5 cuts of its faces together."]}}